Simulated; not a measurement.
{"formula": "CaY2Rh9", "space_group": "R-3m", "property": "Bader charges", "method": {"name": "r²SCAN, with Bader's analysis of the density", "program": "our DFT code", "known_error": "In our tests on over 100 crystals, our DFT code's and VASP's mean charges of an element differed by 0.01 e in the median, and by about 0.3 e at most, in perchlorates, where our DFT code's match a calculation with all the electrons."}, "notes": ["Sites are numbered by element in the order of the structure's list, and are given only where an element's atoms differ by 0.05 e or more.", "A Bader charge is not an oxidation state: in a salt it's usually smaller, and in an alloy it also counts how the atoms share the space.", "Our own script averages the atoms' charges, and gives any maximum of the density on a bond between two like atoms of a non-metal or metalloid to those atoms.", "Electrons between the atoms, as in an electride, count as an atom's unless the density has a maximum there."], "structure": {"cell": {"a": 5.242, "c": 25.949}, "sites": [["Ca", "3a", 0, 0, 0], ["Y", "6c", 0, 0, 0.1378], ["Rh", "3b", 0, 0, 0.5], ["Rh", "6c", 0, 0, 0.3325], ["Rh", "18h", 0.1671, 0.8329, 0.251]], "relaxed_in": "r²SCAN", "starting_structure": "a calculated one from the Alexandria database"}, "values": {"mean_charges_e": {"Ca": 1.41, "Y": 1.71, "Rh": -0.54}, "charges_of_unlike_sites_e": {"Rh1": -0.77, "Rh2": -0.3, "Rh3": -0.58}, "mean_basin_volumes_Å3": {"Ca": 12.7, "Y": 14.6, "Rh": 18.2}}, "ground_state": {"method": "r²SCAN", "program": "our DFT code", "energy_above_hull_meV_per_atom": 14, "magnetic_order": "none"}, "run_times": {"this_property": ["Our DFT code, r²SCAN single point with Bader charges (12 atoms, 500 k-points): 43 s on 4 vCPUs (Intel Xeon)."]}}